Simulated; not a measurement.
{"formula": "Ca2PdZn4Si3", "space_group": "P-4m2", "property": "relaxed structure and formation energy", "method": {"name": "r²SCAN", "program": "dft", "known_error": "On alloys and other crystals with few anions or none in our tests, it missed measured formation enthalpies by 0.05 eV per atom and volumes by 1.5% on average. Its competing phases and elements may have used any of our builds. Put on one zero, their energies agreed within 0.13 meV per atom in nine of ten, but about one magnetic run in fifty ended in another state."}, "notes": ["A learned potential took the relaxation's first steps, and DFT finished it. No distortion of lower symmetry was looked for, except any that an order of spins or orbitals brings, so the crystal may be unstable against one.", "The hull is built from a list of measured and predicted phases of these elements, in the same method. Most of those were relaxed by a learned potential and then loosely by DFT, which in a few left the potential's cell as it was.", "In our tests the cohesive energies of 22 transition metals missed by 0.4 eV per atom on average, and a compound carries its elements' errors in proportion.", "The states at the Fermi level are averaged over about 0.1 eV.", "A label such as Zn1 counts that element's sites, in the structure's order.", "Our list of phases has no other structure of this formula, so none was compared."], "structure": {"cell": {"a": 4.08, "c": 10.662}, "sites": [["Ca", "2g", 0, 0.5, 0.2492], ["Pd", "1a", 0, 0, 0], ["Zn", "1c", 0.5, 0.5, 0.5], ["Zn", "1d", 0, 0, 0.5], ["Zn", "2g", 0, 0.5, 0.8615], ["Si", "1b", 0.5, 0.5, 0], ["Si", "2g", 0, 0.5, 0.6371]], "relaxed_in": "r²SCAN", "before_relaxation": {"source": "a calculated one from the Alexandria database", "space_group": "P-4m2", "cell": {"a": 4.116, "c": 10.749}, "sites": [["Ca", "2g", 0, 0.5, 0.2518], ["Pd", "1a", 0, 0, 0], ["Zn", "1c", 0.5, 0.5, 0.5], ["Zn", "1d", 0, 0, 0.5], ["Zn", "2g", 0, 0.5, 0.8607], ["Si", "1b", 0.5, 0.5, 0], ["Si", "2g", 0, 0.5, 0.6369]]}}, "values": {"formation_energy_eV_per_atom": -0.406, "energy_above_hull_meV_per_atom": 81, "cohesive_energy_eV_per_atom": 3.22, "band_gap_eV": 0.0, "states_at_fermi_level_per_eV_per_atom": 0.29, "unenhanced_sommerfeld_coefficient_mJ_per_K2_per_mol_of_atoms": 0.69, "density_g_per_cm3": 4.98, "volume_Å3_per_atom": 17.75, "magnetic_order": "none", "dimensions_of_bonding": 3, "is_polar": false, "nearest_neighbours_Å": {"Zn–Si": 2.39, "Pd–Zn": 2.52, "Ca–Zn": 3.12}, "neighbours": {"Ca": "8 Zn (4 at 3.12 and 4 at 3.36 Å), 6 Si (4 at 3.13 and 2 at 3.35 Å) and 2 Pd at 3.35 Å", "Pd": "4 Zn at 2.52 Å, 4 Si at 2.88 Å and 4 Ca at 3.35 Å [distorted cuboctahedron]", "Zn1 and Zn2": "4 Si at 2.51 Å, 4 Zn at 2.88 Å and 4 Ca at 3.36 Å", "Zn3": "3 Si (1 at 2.39 and 2 at 2.52 Å), 2 Pd at 2.52 Å and 4 Ca at 3.12 Å", "Si1": "4 Zn at 2.52 Å, 4 Pd at 2.88 Å and 4 Ca at 3.35 Å [distorted cuboctahedron]", "Si2": "5 Zn (1 at 2.39 and 4 at 2.51 Å) and 4 Ca at 3.13 Å"}, "lowest_mixture_of_other_formulas": [{"formula": "CaPdZnSi2", "space_group": "I-4m2", "share_of_atoms": 0.5, "formation_energy_eV_per_atom": -0.614, "structure_is_from": "OQMD"}, {"formula": "Ca4Zn51", "space_group": "R-3", "share_of_atoms": 0.186, "formation_energy_eV_per_atom": -0.196, "structure_is_from": "the Materials Project"}, {"formula": "CaZnSi", "space_group": "P6_3/mmc", "share_of_atoms": 0.178, "formation_energy_eV_per_atom": -0.53, "structure_is_from": "the Materials Project"}, {"formula": "Ca2Zn5Si3", "space_group": "P4mm", "share_of_atoms": 0.136, "formation_energy_eV_per_atom": -0.361, "structure_is_by_analogy": true}], "energy_above_that_mixture_meV_per_atom": 81}, "notes_on_the_results": {"notes": ["The formation energy is relative to fcc Ca, fcc Pd (ferromagnetic in r²SCAN, unlike the real metal; the moments lower that metal by about 10 meV per Pd atom), hcp Zn and diamond Si.", "No lower state came from starting with parallel spins."]}, "run_times": {"relaxation_and_ground_state": ["The learned potential PET-MAD, first guess at the structure, which DFT may not use (10 atoms): 18 s on 4 vCPUs (AMD EPYC).", "r²SCAN single point, 5 runs (10 atoms): from 16 s (64 k-points, spin-polarised) to 32 s (196 k-points, spin-polarised, light settings) on 4 vCPUs (Intel Xeon), summing to 2.0 min.", "r²SCAN relaxation (10 atoms, 256 k-points, 6 steps): 8 s on 16 vCPUs (AMD EPYC).", "r²SCAN single point with band energies (10 atoms, 256 k-points, bands at 126 k-points): 12 s on 16 vCPUs (AMD EPYC).", "Together these used 14 vCPU-minutes."]}}